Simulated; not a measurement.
{"formula": "InAl(BO3)2", "space_group": "R-3", "property": "lattice thermal conductivity", "of": {"temperature_K": 600}, "method": {"name": "the phonons' Boltzmann equation with three-phonon, four-phonon and isotope scattering, and wave-like tunnelling between branches, on forces from r²SCAN", "program": "The DFT code, phono3py 4.13 and FourPhonon 1.3, with our own scripts for the force constants", "known_error": "In our test of r²SCAN near 300 K on 44 crystals that are bonded in three dimensions, it lay typically 13% above single crystals' measured values and 50% above polycrystals', and one in ten was off by a factor of 2."}, "notes": ["In and Al are ordered here on sites with like surroundings, over which a real sample may mix them at random. The conductivity is the ordered model's. Scattering by disorder is left out, so the disordered alloy's may be several times lower, above all where it mixes unlike masses.", "The conductivity is a mean over directions, for the perfect lattice as it is at 0 K, whether or not that survives to this temperature.", "The force constants were fitted to the forces in 142 randomly displaced supercells, with Born charges found by perturbation theory with r²SCAN.", "The strongest bonds set the cubic forces' share, which says little of a loosely held atom.", "The carriers' medians are weighted by the heat that each mode carries, and that of the free path needn't be the product of the other two. These medians follow whichever modes still carry the heat, so more scattering can raise them.", "Branches are counted from the lowest at each wavevector.", "The phonons' mesh has 1,089 wavevectors, and a listed mode's share of the heat is that of all its equivalent wavevectors together. The modes nearest Γ also stand for the longer waves that the mesh misses, so their shares, and those of the lowest frequencies, depend on the mesh.", "Tunnelling between branches is in the conductivity, and is left out of the shares of the heat and of the medians.", "Wavevectors q are in the reciprocal axes of the conventional cell.", "The remaining notes are on the crystal's structure and ground state.", "The gap in r²SCAN is typically 20 to 30% too narrow, by our tests."], "structure": {"cell": {"a": 4.647, "c": 14.637}, "sites": [["In", "3a", 0, 0, 0], ["Al", "3b", 0, 0, 0.5], ["B", "6c", 0, 0, 0.2421], ["O", "18f", 0.0233, 0.387, 0.9103]], "relaxed_in": "r²SCAN", "starting_structure": "a calculated one, made by putting other elements into a structure from the Materials Project or the Crystallography Open Database and relaxing it with the learned potential PET-OMat"}, "values": {"conductivity_W_per_m_K": 8.8, "conductivity_by_axis_W_per_m_K": {"a": 9.4, "b": 9.4, "c": 7.5}, "isotopically_pure_conductivity_W_per_m_K": 9.0, "conductivity_in_100_nm_grains_W_per_m_K": 6.3, "conductivity_by_axis_within_one_100_nm_grain_W_per_m_K": {"a": 7.2, "b": 7.2, "c": 4.7}, "frequency_below_which_heat_is_carried_in_100_nm_grains_cm-1": {"50%": 124, "90%": 383}, "percent_of_heat_by_the_lowest_three_branches_in_100_nm_grains": 61, "lattice_thermal_diffusivity_mm2_per_s": 2.3, "isochoric_heat_capacity_MJ_per_m3_K": 3.78, "heat_carriers": {"median_free_path_nm": 28, "median_speed_km_per_s": 4.1, "median_lifetime_ps": 5.8, "percent_of_heat_capacity_that_carries_half_the_heat": 0.78}, "frequency_below_which_heat_is_carried_cm-1": {"50%": 100, "90%": 340}, "percent_of_heat_by_frequency_cm-1": {"0 to 50": 13, "50 to 100": 37, "100 to 150": 20, "150 to 200": 3, "200 to 250": 8, "250 to 300": 4, "300 to 350": 5, "350 to 400": 3, "400 to 450": 2, "over 450": 4}, "percent_of_heat_by_branch": {"1": 24, "2": 23, "3": 25, "4": 4, "5": 4, "6": 4, "7 to 30": 16}, "modes_that_carry_the_most_heat": [{"branch": 3, "at": "q = (1/11, 0, 0)", "equivalent_wavevectors": 6, "frequency_cm-1": 70, "speed_km_per_s": 8.9, "lifetime_ps": 14, "percent_of_heat": 5.7}, {"branch": 3, "at": "q = (0, 0, 1/3)", "equivalent_wavevectors": 2, "frequency_cm-1": 55, "speed_km_per_s": 7.1, "lifetime_ps": 51, "percent_of_heat": 5.2}, {"branch": 2, "at": "q = (1/11, 0, 0)", "equivalent_wavevectors": 6, "frequency_cm-1": 41, "speed_km_per_s": 5.5, "lifetime_ps": 24, "percent_of_heat": 3.7}, {"branch": 2, "at": "q = (1/11, 0, 1/3)", "equivalent_wavevectors": 6, "frequency_cm-1": 49, "speed_km_per_s": 4.5, "lifetime_ps": 35, "percent_of_heat": 3.5}, {"branch": 3, "at": "q = (0, 1/11, 1/3)", "equivalent_wavevectors": 6, "frequency_cm-1": 83, "speed_km_per_s": 7.6, "lifetime_ps": 9.8, "percent_of_heat": 2.7}, {"branch": 1, "at": "q = (0, 1/11, 1/3)", "equivalent_wavevectors": 6, "frequency_cm-1": 50, "speed_km_per_s": 4.6, "lifetime_ps": 25, "percent_of_heat": 2.5}, {"branch": 1, "at": "q = (1/11, 0, 1/3)", "equivalent_wavevectors": 6, "frequency_cm-1": 46, "speed_km_per_s": 4.5, "lifetime_ps": 24, "percent_of_heat": 2.4}, {"branch": 1, "at": "q = (1/11, 0, 0)", "equivalent_wavevectors": 6, "frequency_cm-1": 31, "speed_km_per_s": 4.2, "lifetime_ps": 22, "percent_of_heat": 2.1}], "heat_capacity_weighted_anharmonic_linewidth_percent_of_frequency": 1.8, "cubic_forces_at_classical_thermal_displacements_percent_of_harmonic": 17, "four_phonon_percent_of_heat_carrying_phonons_scattering": 6, "tunnelling_percent_of_conductivity": 6}, "ground_state": {"method": "r²SCAN", "program": "dft", "energy_above_hull_meV_per_atom": 0, "magnetic_order": "none"}, "notes_on_the_results": {"notes": ["The conductivity would be 7% higher without four-phonon scattering, and unchanged in the relaxation-time approximation.", "Our own correction for the longest sound waves, which phono3py's mesh samples poorly, gives 13% of the conductivity.", "The grains' walls are taken to scatter every phonon. The conductivity in grains includes 0.53 W/(m K) of tunnelling, which was calculated again with the walls' scattering added to the modes' widths. The values by axis within one grain include tunnelling.", "Tunnelling isn't calculated again for the mean values without four-phonon scattering and with one isotope of each element, but is held at 0.53 W/(m K).", "By the fitted force constants, the lowest optical mode at Γ is 200 cm⁻¹, moving the atoms mostly perpendicular to c, with 47% of its kinetic energy on In and 41% on O; and the lowest mode of the waves that double the cell, at q = (0, 0, 3/2), is 124 cm⁻¹, moving the atoms mostly perpendicular to c, with 85% of its kinetic energy on In and 13% on O. A mode can be low because its atoms are heavy, so these shares needn't show which atom is held most loosely.", "A separate calculation of its harmonic spectrum, by frozen waves, found no imaginary mode at its own wavevectors."]}, "run_times": {"this_property": ["Drawing of randomly displaced supercells: 2 s on 4 vCPUs (AMD EPYC).", "r²SCAN single point, 146 runs: from 7 s (30 atoms, 9 k-points) to 22 s (50 atoms, 12 k-points) on 4 vCPUs (AMD EPYC), summing to 33 min.", "r²SCAN DFPT permittivity and Born charges with their ground state (10 atoms, 100 k-points, further k-points of its own for the field's response): 5 s on 16 vCPUs (AMD EPYC).", "phono3py and FourPhonon, phonon Boltzmann transport with three-phonon scattering and randomly sampled four-phonon processes, after a fit of force constants to given forces (10 atoms, 1,089 three-phonon q-points): 6.9 min on 16 vCPUs (AMD EPYC).", "Together these used 4.1 vCPU-hours."]}}